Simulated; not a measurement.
{"formula": "Fr2KTbI6", "space_group": "Fm-3m", "property": "refractive index and optical absorption", "method": {"name": "r²SCAN+rVV10 by independent particles, moved to HSE06's gap, without excitons, local fields, phonons or spin–orbit coupling", "program": "our DFT code", "known_error": "We have no test with 4f electrons held in the core, and in our tests on 54 other crystals with direct gaps over 1.2 eV, it missed the refractive index measured below the gap by 3% on average."}, "notes": ["If p, d or f levels of I form a band edge, spin–orbit coupling mixes them, which can brighten a weak or forbidden transition, though not one that parity forbids. The 4f electrons of Tb are held in the core, so every transition from or to them is missing, and the real crystal can absorb light below these onsets.", "The onsets rest on HSE06's gap, which is too narrow in such halides, and leave out excitons, which lower a real edge and so take back part of that error. In our tests on five, that gap lay from 1.5 eV under the measured edge of absorption to 0.3 above it.", "The remaining notes are on the crystal's structure and ground state.", "Nearly all the compounds of Fr from which the hull is built are copies of like elements' compounds, so a missing competing phase is likelier than usual.", "Tb is calculated as trivalent, with its 4f electrons held in the core, so their moment and levels are left out. Its PAW file is pslibrary's, regenerated with an added f projector that was set by agreement with VASP.", "The gap in r²SCAN+rVV10 is usually too narrow, but the 4f levels that are left out, above all Pr's and Tb's, can really lie inside a wide gap, and make the real one narrower still.", "With spin–orbit coupling a gap in r²SCAN+rVV10 is usually too narrow, so it needn't be nearer the real one than the gap without.", "The ground state's values with spin–orbit coupling are our DFT code's without it, plus the changes that VASP finds in r²SCAN, since our DFT code can't add it with our PAW files that hold 4f electrons in the core."], "caution": "Some of these results are doubtful; see the notes after them.", "structure": {"cell": {"a": 12.538}, "sites": [["Fr", "8c", 0.25, 0.25, 0.25], ["K", "4a", 0, 0, 0], ["Tb", "4b", 0.5, 0.5, 0.5], ["I", "24e", 0.2608, 0, 0]], "relaxed_in": "r²SCAN+rVV10", "starting_structure": "a guess, made by putting other elements into another crystal's structure, with its cell estimated from like compounds, by learned potentials and a fit to DFT's volumes"}, "values": {"refractive_index_at_long_wavelengths": 1.85, "electronic_permittivity": 3.42, "refractive_index_at_589_nm": 1.9, "abbe_number": 21, "onset_of_direct_absorption_at_1_per_μm_eV": 4.53, "onset_above_band_gap_eV": 0.19, "onset_of_direct_absorption_at_10_per_μm_eV": 4.66, "direct_absorption_at_589_nm_per_μm": 0, "efficiency_of_an_ideal_solar_cell_0.5_μm_thick_by_direct_absorption_percent": 0.0}, "ground_state": {"method": "r²SCAN+rVV10", "program": "our DFT code", "energy_above_hull_meV_per_atom": 32, "magnetic_order_without_4f_moments": "none"}, "notes_on_the_results": {"notes": ["Every transition is moved up by 0.60 eV, which makes the least direct gap 4.34 eV, as in HSE06. That is also its band gap.", "The transition across r²SCAN+rVV10's least direct gap, at Γ, is forbidden or nearly so: its Kane energy 2|p|²/m is under 0.01 eV. The first transition at that point whose mean Kane energy is 1 eV or more lies 0.22 eV higher.", "Up to 11 eV, the mean ε₂, smoothed by 0.1 eV, has peaks of 4.6 at 5.0 eV, 5.7 at 7.0 eV, 6.1 at 8.0 eV and 4.6 at 9.0 eV.", "Spin–orbit coupling, which is left out, narrows the least direct gap by an estimated 0.25 eV, and may move the onsets by as much.", "The remaining notes are on the crystal's structure and ground state.", "The ground state's band edges weren't searched for again with spin–orbit coupling, so its gap with that may be too wide."]}, "run_times": {"this_property": ["Our DFT code, HSE06 single point with band energies (10 atoms, 16 k-points, bands at 2 k-points): 45 s on 32 vCPUs (AMD EPYC).", "Our DFT code, r²SCAN+rVV10 single point with independent-particle optics, 2 runs (10 atoms, 4×4×4 k-mesh): 63 s (1 k-point for the optics, 41 empty bands) and 9.8 min (85 empty bands, k·p interpolation between the k-points) on 4 vCPUs (Intel Xeon).", "Together these used 68 vCPU-minutes."]}}